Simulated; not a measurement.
{"formula": "Y6SiTe3S2", "space_group": "C2/m", "property": "band gap", "method": {"name": "HSE06, without phonons or spin–orbit coupling, but for the values that name the coupling", "program": "dft", "known_error": "In our tests HSE06 closed several narrow gaps, of up to 0.3 eV, and an optical one of 0.75 eV. A zero can also be false where the real crystal has a lower symmetry."}, "notes": ["The calculation keeps the crystal's symmetry, so it could miss a gap that needs orbitals or charges to order, or atoms to pair."], "values": {"band_gap_eV": 0.0, "band_gap_with_spin_orbit_eV": 0.0}, "structure": {"cell": {"a": 7.11, "b": 12.316, "c": 7.39, "beta": 108.65}, "sites": [["Y", "4i", 0.2606, 0, 0.7889], ["Y", "8j", 0.2358, 0.1655, 0.2114], ["Si", "2a", 0, 0, 0], ["Te", "2d", 0, 0.5, 0.5], ["Te", "4h", 0, 0.1673, 0.5], ["S", "4g", 0, 0.3334, 0]], "relaxed_in": "r²SCAN+rVV10", "starting_structure": "a calculated one from the Alexandria database"}, "ground_state": {"method": "r²SCAN+rVV10", "program": "dft", "energy_above_hull_meV_per_atom": 10, "band_gap_eV": 0.0, "band_gap_with_spin_orbit_eV": 0.0, "magnetic_order": "none"}, "notes_on_the_results": {"notes": ["When HSE06 is made self-consistent with spin–orbit coupling, there is still no gap."]}, "run_times": {"this_property": ["HSE06 single point with band energies (12 atoms, 4×4×4 k-mesh, bands at 5 k-points): 31 s on 16 vCPUs (AMD EPYC).", "r²SCAN+SOC single point with band energies (12 atoms, 100 k-points, with a search for the band edges over many further k-points): 20 s on 16 vCPUs (AMD EPYC).", "HSE06+SOC single point with band energies (12 atoms, 4×4×4 k-mesh, bands at 3 k-points): 3.4 min on 32 vCPUs (AMD EPYC).", "r²SCAN single point (12 atoms, 40 k-points): 9 s on 4 vCPUs (AMD EPYC).", "r²SCAN single point (12 atoms, 288 k-points): 17 s on 16 vCPUs (AMD EPYC).", "r²SCAN single point with band energies (12 atoms, 160 k-points, bands at 227 k-points): 18 s on 16 vCPUs (AMD EPYC).", "Together these used 2.2 vCPU-hours."]}}